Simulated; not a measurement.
{"formula": "CoPtBe2", "space_group": "Fm-3m", "property": "magnetic ground state among collinear orders", "method": {"name": "r²SCAN", "program": "dft", "known_error": "On metals of V to Ni other than oxides and halides in our tests, it told rightly whether a magnet has a net moment or is an antiferromagnet in 82 of 96, made strong magnets' net moments 14% too large on average, and gave moments to 13 of 22 that have no magnetic order. Its competing phases and elements may have used any of our builds. Put on one zero, their energies agreed within 0.13 meV per atom in nine of ten, but about one magnetic run in fifty ended in another state."}, "notes": ["The moments are spins alone, and a site's is that within a sphere whose radius is about 0.4 of its atom's shortest bond.", "The values with spin–orbit coupling rest on a further run, with no atom moved and the spins started along c. All the others leave it out.", "Plain r²SCAN's moments in the antiferromagnetic metals that we tested were about right where the measured ones are large, but 1 to 2 μB too high where those are about 2 μB or less. Plain r²SCAN also gives moments, small or large, to many metals that have no magnetic order."], "caution": "Some of these results are doubtful; see the notes after them.", "structure": {"cell": {"a": 5.438}, "sites": [["Co", "4a", 0, 0, 0], ["Pt", "4b", 0.5, 0.5, 0.5], ["Be", "8c", 0.25, 0.25, 0.25]], "relaxed_in": "r²SCAN", "starting_structure": "a calculated one from the Materials Project"}, "values": {"magnetic_order": "antiferromagnetic", "kind_of_order_is_decided_in_this_method": true, "net_moment_μB_per_formula_unit": 0.0, "site_moments_μB": {"Co": [1.0, -1.0]}, "with_spin_orbit": {"sizes_of_spin_moments_μB": {"Co": 0.99}}, "without_it_on_the_same_k_points": {"sizes_of_spin_moments_μB": {"Co": 1.01}}, "list_of_orders": [{"order": "the ground state's order (spins opposed in half of the Co–Co pairs at 3.82 Å)", "energy_meV_per_magnetic_atom": -42}, {"order": "no moments", "energy_meV_per_magnetic_atom": 0}]}, "ground_state": {"method": "r²SCAN", "program": "dft", "energy_above_hull_meV_per_atom": 0}, "notes_on_the_results": {"notes": ["By their coarse meshes of k-points, the list's energies can be several meV off.", "Spins are opposed in half of the Co–Co pairs at 3.85 Å and in all at 5.44 Å. The spins form alternating (111) layers, 3.1 Å apart. Only some starts reach its moments, and DFT often gives such a metal moments that the real one lacks, so this one's may not be real.", "This is the lowest state found from six collinear starts. The list's distances and energies, per Co, are from rougher runs with fewer k-points, on the structure relaxed from parallel spins. With the two compared states relaxed and with the full k-points, this state lies 45 meV per Co below the state without moments."]}}